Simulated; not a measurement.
{"formula": "La3Pd5Ge", "space_group": "Imma", "property": "relaxed structure and formation energy", "method": {"name": "r²SCAN", "program": "dft", "known_error": "On alloys and other crystals with few anions or none in our tests, it missed measured formation enthalpies by 0.05 eV per atom and volumes by 1.5% on average. Its competing phases and elements may have used any of our builds. Put on one zero, their energies agreed within 0.13 meV per atom in nine of ten, but about one magnetic run in fifty ended in another state."}, "notes": ["A learned potential took the relaxation's first steps, and DFT finished it. No distortion of lower symmetry was looked for, except any that an order of spins or orbitals brings, so the crystal may be unstable against one.", "The hull is built from a list of measured and predicted phases of these elements, in the same method. Most of those were relaxed by a learned potential and then loosely by DFT, which in a few left the potential's cell as it was.", "In our tests the cohesive energies of 22 transition metals missed by 0.4 eV per atom on average, and a compound carries its elements' errors in proportion.", "The states at the Fermi level are averaged over about 0.1 eV.", "A label such as La1 counts that element's sites, in the structure's order.", "The formation energy is relative to double hcp La, fcc Pd (ferromagnetic in r²SCAN, unlike the real metal; the moments lower that metal by about 10 meV per Pd atom) and diamond Ge.", "Our list of phases has no other structure of this formula, so none was compared."], "structure": {"cell": {"a": 7.433, "b": 13.37, "c": 7.744}, "sites": [["La", "4e", 0, 0.25, 0.6289], ["La", "8h", 0, 0.0506, 0.2686], ["Pd", "4c", 0.25, 0.25, 0.25], ["Pd", "16j", 0.2031, 0.1027, 0.9355], ["Ge", "4e", 0, 0.25, 0.0293]], "relaxed_in": "r²SCAN", "before_relaxation": {"source": "a calculated one from the Open Quantum Materials Database", "space_group": "Imma", "cell": {"a": 7.491, "b": 13.408, "c": 7.8}, "sites": [["La", "4e", 0, 0.25, 0.6321], ["La", "8h", 0, 0.0505, 0.2693], ["Pd", "4c", 0.25, 0.25, 0.25], ["Pd", "16j", 0.2045, 0.103, 0.9359], ["Ge", "4e", 0, 0.25, 0.0304]]}}, "values": {"formation_energy_eV_per_atom": -0.889, "energy_above_hull_meV_per_atom": 27, "cohesive_energy_eV_per_atom": 4.91, "band_gap_eV": 0.0, "states_at_fermi_level_per_eV_per_atom": 0.45, "unenhanced_sommerfeld_coefficient_mJ_per_K2_per_mol_of_atoms": 1.05, "density_g_per_cm3": 8.82, "volume_Å3_per_atom": 21.38, "magnetic_order": "none", "dimensions_of_bonding": 3, "is_polar": false, "nearest_neighbours_Å": {"Pd–Ge": 2.52, "La–Pd": 3.0}, "neighbours": {"La1": "10 Pd (4 at 3.00, 4 at 3.43 and 2 at 3.47 Å), 1 Ge at 3.10 Å and 2 La at 3.86 Å", "La2": "10 Pd at 3.00 to 3.28 Å, 1 Ge at 3.25 Å and 4 La (2 at 3.73, 1 at 3.83 and 1 at 3.86 Å)", "Pd1": "2 Ge at 2.52 Å (180° apart), 4 Pd at 3.15 Å and 6 La (4 at 3.25 and 2 at 3.47 Å)", "Pd2": "1 Ge at 2.59 Å, 4 Pd at 2.92 to 3.15 Å and 6 La at 3.00 to 3.43 Å", "Ge": "6 Pd (2 at 2.52 and 4 at 2.59 Å) and 3 La (1 at 3.10 and 2 at 3.25 Å)"}, "lowest_mixture_of_other_formulas": [{"formula": "La3Pd5", "space_group": "Fdd2", "share_of_atoms": 0.494, "formation_energy_eV_per_atom": -0.879, "structure_is_by_analogy": true}, {"formula": "LaPdGe", "space_group": "Pnma", "share_of_atoms": 0.296, "formation_energy_eV_per_atom": -1.019, "structure_is_by_analogy": true}, {"formula": "La4Pd12Ge", "space_group": "Im-3m", "share_of_atoms": 0.21, "formation_energy_eV_per_atom": -0.857, "structure_is_by_analogy": true}], "energy_above_that_mixture_meV_per_atom": 27}, "notes_on_the_results": {"notes": ["The relaxed crystal is itself among the listed phases, one built by analogy with a form of La₃Pd₅Si.", "No lower state came from starting with parallel or opposed spins."]}, "run_times": {"relaxation_and_ground_state": ["The learned potential PET-MAD, first guess at the structure, which DFT may not use (18 atoms): 13 s on 4 vCPUs (AMD EPYC).", "r²SCAN single point, 2 runs (18 atoms): 29 s (96 k-points, light settings) and 35 s (3×3×3 k-mesh, spin-polarised) on 4 vCPUs (Intel Xeon).", "r²SCAN single point, 9 runs: from 11 s to 52 s (both of those: 18 atoms, 96 k-points, spin-polarised, light settings) on 16 vCPUs (Intel Xeon), summing to 3.5 min.", "r²SCAN relaxation (18 atoms, 5×5×5 k-mesh, 5 steps): 19 s on 16 vCPUs (Intel Xeon).", "r²SCAN single point with band energies (18 atoms, 135 k-points, bands at 102 k-points): 40 s on 16 vCPUs (Intel Xeon).", "Together these used 78 vCPU-minutes."]}}